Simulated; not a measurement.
{"formula": "C6H22BiCl6N3O", "space_group": "P-1", "property": "orbital make-up of the electronic states", "method": {"name": "r²SCAN+rVV10, with Löwdin's projections of the states", "program": "our DFT code", "known_error": "In our tests on 61 crystals, our DFT code and VASP agreed within 0.05 eV on a centre and 1 point on a share nine times in ten, but another choice of orbitals often changes a share by 10 to 60% of itself, and typically moves a centre by 0.1 eV, or by 0.3 for an early metal's d and 0.7 for a metal's p."}, "notes": ["Our DFT code projects the states on free atoms' orbitals, made orthogonal by Löwdin's method, and our own script averages over energy, so counts and shares are approximate.", "A shell's centre is the mean energy of the middle 80% of its filled states, over all its element's atoms, and its marks are the means around their 10% and 90% points. Its count includes its share of the bonds, so a formally empty shell has one too.", "What a shell has below the lowest energy that is counted, as in the 2s bands of N, O and F, is left out, so its count can be short.", "Energies are from the valence-band top, and states are counted down to −12 eV, or −17 for Bi 6s. A shell may have gaps between its marks, so its centre is a mean and needn't be a level. Weight in a distant band can pull a mark far out, and the centre too.", "The shares of the highest filled and the lowest empty state are means over any states that are degenerate with them. Those within 0.3 eV can differ, since a flatter band nearby can outweigh that state.", "The rest of the states lies in shells that aren't named, such as most elements' outer s, or in no orbital, as between the atoms.", "These states are calculated without spin–orbit coupling, which would split Bi 6p.", "The remaining notes are on the crystal's structure and ground state.", "In a crystal of molecules, the gap in r²SCAN+rVV10 was typically 35 to 45% narrower than by G₀W₀ in our tests.", "With spin–orbit coupling a gap in r²SCAN+rVV10 is usually too narrow, so it needn't be nearer the real one than the gap without."], "values": {"filled_shells": {"N 2p": {"electrons_per_atom": 3.8, "centre_eV": -7.57, "lower_mark_eV": -9.7, "upper_mark_eV": -4.1}, "H 1s": {"electrons_per_atom": 0.6, "centre_eV": -5.86, "lower_mark_eV": -9.8, "upper_mark_eV": -2.9}, "Bi 6s": {"electrons_per_atom": 2.0, "centre_eV": -8.7, "lower_mark_eV": -13.0, "upper_mark_eV": -0.9}, "Bi 6p": {"electrons_per_atom": 1.5, "centre_eV": -3.05, "lower_mark_eV": -3.5, "upper_mark_eV": -2.7}, "C 2p": {"electrons_per_atom": 3.0, "centre_eV": -4.96, "lower_mark_eV": -8.7, "upper_mark_eV": -2.8}, "O 2p": {"electrons_per_atom": 5.0, "centre_eV": -3.93, "lower_mark_eV": -7.5, "upper_mark_eV": -1.4}, "Cl 3p": {"electrons_per_atom": 5.6, "centre_eV": -1.47, "lower_mark_eV": -3.0, "upper_mark_eV": -0.7}}, "shares_within_0.3_eV_of_the_valence_band_top_percent": {"Cl 3p": 82, "Bi 6s": 15, "C 2p": 1, "the rest": 1}, "shares_within_0.3_eV_of_the_conduction_band_bottom_percent": {"Bi 6p": 62, "Cl 3p": 22, "H 1s": 3, "C 2p": 1, "the rest": 11}, "shares_of_the_highest_filled_state_percent": {"Cl 3p": 82, "Bi 6s": 15, "C 2p": 1, "the rest": 1}, "shares_of_the_lowest_empty_state_percent": {"Bi 6p": 62, "Cl 3p": 21, "H 1s": 4, "C 2p": 1, "N 2p": 1, "the rest": 11}}, "structure": {"cell": {"a": 7.422, "b": 10.697, "c": 12.002, "alpha": 93.88, "beta": 108.86, "gamma": 107.47}, "sites": [["N", "2i", 0.2436, 0.2177, 0.3812], ["N", "2i", 0.3688, 0.737, 0.8377], ["N", "2i", 0.4848, 0.2497, 0.7739], ["H", "2i", 0.0813, 0.3598, 0.7546], ["H", "2i", 0.1207, 0.2752, 0.8543], ["H", "2i", 0.125, 0.2342, 0.3998], ["H", "2i", 0.1939, 0.1903, 0.29], ["H", "2i", 0.1753, 0.1437, 0.5752], ["H", "2i", 0.1733, 0.0152, 0.3884], ["H", "2i", 0.2146, 0.7726, 0.9467], ["H", "2i", 0.2034, 0.67, 0.1292], ["H", "2i", 0.2361, 0.5452, 0.9559], ["H", "2i", 0.2429, 0.6603, 0.7807], ["H", "2i", 0.3044, 0.029, 0.5988], ["H", "2i", 0.3255, 0.5517, 0.1689], ["H", "2i", 0.3643, 0.3059, 0.4053], ["H", "2i", 0.3752, 0.8225, 0.8027], ["H", "2i", 0.353, 0.2705, 0.7679], ["H", "2i", 0.3645, 0.7924, 0.3368], ["H", "2i", 0.435, 0.1051, 0.431], ["H", "2i", 0.4816, 0.8451, 0.0108], ["H", "2i", 0.4684, 0.1594, 0.8016], ["H", "2i", 0.4976, 0.7166, 0.8422], ["H", "2i", 0.48, 0.6702, 0.3745], ["H", "2i", 0.5021, 0.6137, 0.0233], ["Bi", "1a", 0, 0, 0], ["Bi", "1g", 0, 0.5, 0.5], ["C", "2i", 0.2944, 0.107, 0.4404], ["C", "2i", 0.3093, 0.1243, 0.5698], ["C", "2i", 0.3374, 0.6445, 0.1348], ["C", "2i", 0.3561, 0.7551, 0.9584], ["C", "2i", 0.3615, 0.6326, 0.0142], ["C", "2i", 0.5, 0.2332, 0.6532], ["O", "2i", 0.1377, 0.2908, 0.779], ["Cl", "2i", 0.0642, 0.4801, 0.2906], ["Cl", "2i", 0.1358, 0.77, 0.5407], ["Cl", "2i", 0.165, 0.9848, 0.8298], ["Cl", "2i", 0.1699, 0.2718, 0.0555], ["Cl", "2i", 0.3262, 0.9862, 0.1775], ["Cl", "2i", 0.3886, 0.5238, 0.6266]], "relaxed_in": "r²SCAN+rVV10", "starting_structure": "a measured one from the Crystallography Open Database"}, "ground_state": {"method": "r²SCAN+rVV10", "program": "our DFT code", "energy_above_hull_meV_per_atom": 52, "magnetic_order": "none"}, "run_times": {"this_property": ["Our DFT code, r²SCAN+rVV10 single point with density of states (78 atoms, 36 k-points, 240-point k-mesh for the density of states): 2.1 min on 16 vCPUs (AMD EPYC)."]}}